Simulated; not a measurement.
{"formula": "EuZn2Ge2", "space_group": "I4/mmm", "property": "magnetic ordering temperature, exchange couplings and magnons", "method": {"name": "r²SCAN+U (U = 5.4 eV on Eu) linear response, with a classical Monte Carlo", "program": "The DFT code and UppASD 6.0.2"}, "notes": ["These values belong to the calculated collinear order, which may well not be the real one, and another order would have others.", "The spins are turned slightly, with all the electrons free to relax, and the energy is mapped on E = −Σ J e·e over pairs of unit vectors, so a positive J favours parallel spins.", "The model leaves out anisotropy, which can hold a collinear order against a small gain.", "The Curie–Weiss temperature is much rougher than an ordering temperature, and can have the wrong sign where couplings compete.", "A coupling's neighbours are the number of such pairs that an atom of its first site has, on average.", "The remaining notes are on the crystal's structure and ground state.", "A real form can lie above another if it is made at high pressure or temperature. DFT can also misrank two forms, as r²SCAN puts rutile above anatase, and hcp Co above bcc.", "r²SCAN puts Eu's filled 4f levels too high, which narrows the gap of a compound of divalent Eu or closes it, and its volume can be 5% too small.", "r²SCAN can choose the wrong magnetic order in a metal."], "caution": "Some of these results are doubtful; see the notes after them.", "values": {"curie_temperature_K": null, "mean_field_temperature_K": null, "curie_weiss_temperature_K": 7.8, "model_keeps_the_order": false, "magnon_bandwidth_meV": null, "mean_spins_with_what_they_induce_μB": {"Eu": 7.06}, "chief_couplings": [{"pair": "Eu–Eu", "distance_Å": 4.3, "neighbours": 4, "J_meV": 0.67}, {"pair": "Eu–Eu", "distance_Å": 6.09, "neighbours": 4, "J_meV": -0.62}, {"pair": "Eu–Eu", "distance_Å": 6.09, "neighbours": 8, "J_meV": 0.16}, {"pair": "Eu–Eu", "distance_Å": 8.61, "neighbours": 4, "J_meV": 0.12}, {"pair": "Eu–Eu", "distance_Å": 8.61, "neighbours": 16, "J_meV": 0.01}, {"pair": "Eu–Eu", "distance_Å": 10.54, "neighbours": 8, "J_meV": -0.2}, {"pair": "Eu–Eu", "distance_Å": 10.54, "neighbours": 2, "J_meV": 0.17}, {"pair": "Eu–Eu", "distance_Å": 11.4, "neighbours": 8, "J_meV": 0.09}, {"pair": "Eu–Eu", "distance_Å": 12.17, "neighbours": 8, "J_meV": 0.08}, {"pair": "Eu–Eu", "distance_Å": 12.17, "neighbours": 4, "J_meV": -0.02}, {"pair": "Eu–Eu", "distance_Å": 12.17, "neighbours": 16, "J_meV": 0.02}]}, "structure": {"cell": {"a": 4.302, "c": 10.554}, "sites": [["Eu", "2a", 0, 0, 0], ["Zn", "4d", 0, 0.5, 0.25], ["Ge", "4e", 0, 0, 0.3812]], "relaxed_in": "r²SCAN", "starting_structure": "a calculated one from the Materials Project"}, "measured": ["The measured magnetic order is antiferromagnetic, by magnetic susceptibility, at low temperature (Kranenberg et al., Journal of Solid State Chemistry, 2002).", "The measured Néel temperature is 10 ± 0.5 K, by magnetic susceptibility (Kranenberg et al., Journal of Solid State Chemistry, 2002).", "A real order can be non-collinear, or repeat over a longer distance than any of the few arrangements that are calculated."], "ground_state": {"method": "r²SCAN", "program": "dft", "energy_above_hull_meV_per_atom": 6, "magnetic_order": "ferromagnetic"}, "notes_on_the_results": {"notes": ["Europium's couplings are weak, so they can be sensitive to the PAW data, to the U, and to the orbitals on which that acts, which here are orthogonalised pseudo-atomic ones.", "In this calculation it is a metal.", "All of one atom's couplings add up to: Eu +2.00 meV. The model fades them out between 12 and 24 Å, and each sum is of the faded ones, though the chief couplings are given whole.", "Cooled in UppASD, the model ends in a spiral with a period of about 13 Å, 1.4 meV per spin below this order. That gain is 59.1% of the cooled state's energy. In that state the Eu–Eu pairs at 6.09 Å that are parallel in this order have a mean cosine of +0.17, and the Eu–Eu pairs at 10.54 Å that are parallel in this order have a mean cosine of −0.60.", "In a classical Monte Carlo (UppASD) the cooled state orders at 14 K, against 19 K in mean field. Since that state isn't the collinear order that was calculated, neither of its temperatures is given as a value. Couplings from small turns may not hold so far from the calculated order, so they suggest only that turning some spins would lower it.", "The response is on a k-mesh of 864 points, with a smearing of 0.1 eV.", "A metal's distant couplings converge slowly. In our test on 142 metals of up to 16 atoms, by the force theorem, a k-mesh 1.5 times as fine, with the couplings faded out by 36 Å, changed the mean-field temperature by a median 1%. It changed those stiffnesses and magnon speeds that we would give as values by a median 3%, and one in ten by over 14%, and it reversed the order's stability against small turns in 9 of the metals.", "The remaining notes are on the crystal's structure and ground state.", "The crystal lies 6 meV per atom above another structure of this formula, one from the Materials Project in space group P4/nmm."]}, "run_times": {"this_property": ["r²SCAN+U single point (5 atoms, 147 k-points, spin-polarised, light settings): 7 s on 4 vCPUs (AMD EPYC).", "r²SCAN+U single point with exchange couplings (5 atoms, 864 k-points, spin-polarised): 3.8 min on 8 vCPUs (Intel Xeon).", "UppASD, classical Heisenberg Monte Carlo temperature scan with the model's ground state (1 spin and 290 couplings per cell, supercells of some thousands of spins): 5.1 min on 2 vCPUs (AMD EPYC).", "Together these used 41 vCPU-minutes."]}}